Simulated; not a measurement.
{"title": "Selective deposition: binding and first reactions of Si(nPr)(OMe)₃ [trimethoxy(propyl)silane] on AlN(0001), with NH₂ on three in four of the top Al atoms and NH₃ on the rest", "notation": "A star marks what is bound to the surface. nPr is propyl and OMe is methoxo.", "series": [{"series": "Selective deposition: Si(nPr)(OMe)₃ [trimethoxy(propyl)silane] on each surface", "what_changes": "the surface"}, {"series": "Selective deposition: each inhibitor on AlN(0001), with NH₂ on three in four of the top Al atoms and NH₃ on the rest", "what_changes": "the inhibitor"}], "method": {"slab": "The slab was cut from the bulk crystal, with 4 bilayers, and H on three in four of the back's N atoms, which fills its bands. The lowest 2 bilayers and those H are held. The best arrangements from annealing with the learned potential PET-MAD-S were at most 0.01 eV lower in DFT. For this record DFT relaxed all but the 57 held atoms of the slab's 144 (Al₄₈N₆₀H₃₆), in a periodic cell of 10.75 by 10.75 Å at 120° (1.00 nm²) that is 35 Å high.", "dft": "Plane-wave PAW DFT, with a cutoff of 540 eV (around which the plane waves fade out), the Γ point alone, Gaussian smearing of 0.01 eV and a dipole correction. Each gas is one molecule in a box, at the same cutoff. Structures were converged on r²SCAN+rVV10's own forces, to 0.03 eV/Å unless a doubt says otherwise, by our optimiser, in which a learned potential only chooses the next point. Each energy is then a single point with a search for lower electronic states, magnetic ones included. The values in HSE06-D3(BJ), optB88-vdW, rev-vdW-DF2 and ωB97M-V are such single points on r²SCAN+rVV10's structures, and not those methods' own minima or saddles.", "search_for_poses": "Poses of the whole molecule were proposed by the learned potential PET-MAD-S 1.6.0 and another learned potential, from 240 starts and by brief heating. DFT relaxed 7 of the lowest. The bound state is the lowest that stayed whole, of those and of the reactions' own starts, and a lower one may exist.", "search_for_reactions": "The sorts of reaction were chosen by rule, from the molecule's groups and the face's sites. Each was searched with the potential PET-MAD (PET-MAD-S 1.6, learned from r²SCAN without spin), with D3(BJ) added, from many docked starts at a few sites of each kind and from the lowest poses, by climbing from half-made bonds and by driving them. A second search with a learned potential proposed further paths. DFT followed the likeliest paths of the likeliest sorts, going by their tops and by how firmly their products are held. A product is its own path's, and a lower one may lie at another site. No barrier was searched for between the gas, the bound state and a path's own start. A lower path, or another reaction altogether, may exist.", "warnings": "The optimiser's points go through the program's interface for dynamics, which can warn of a trajectory's energy whenever the search jumps to an unrelated structure. A real change of electronic state at a given structure shows against its single point, and is then listed as a doubt.", "states": "All of these are r²SCAN+rVV10's, unless a key names another method. An atom's number is its place in the cell, and a bonded neighbour is any atom within about 1.3 times the sum of the covalent radii, which at a saddle can be a mere contact. Energies count from the surface before the step, with any arriving gas far away. An imaginary wavenumber is from DFT's curvature along a direction that the optimiser's model gave, so its size is a lower limit. A slab's gap and edges are those of the whole thin slab at its k-points, surface states and underside included, so they aren't the material's own. Where a molecule has no bound empty level, its LUMO is a state of its box. The dipole is the whole cell's, and is positive where its positive end is on top. Lists of vibrations hold the other atoms still, and so can give a smaller imaginary one. Positions are those of the molecule and the atoms that hold it, with the vacuum along +z."}, "known_errors": ["This method's transition states missed our check against measurements: r²SCAN+rVV10 put 18 of 19, mostly of small molecules on silicon and metals, lower against the gas than experiments do, and was off by 0.38 eV on average (76% of their mean size, or 3.7 decades in a rate at 250 °C), and rev-vdW-DF2 by 0.30 eV (59%). A second check judged r²SCAN+rVV10's mean errors by pass marks that we fixed beforehand. Its measurements are mostly of small molecules, and its desorptions mostly of weakly bound ones, near 200 K. The 55 free-energy barriers to desorption from metals were 22% off, mostly too high, which passes, but is no better than guessing one value for all (rev-vdW-DF2 was 30% off, mostly too low, and misses). Without Au and Ag r²SCAN+rVV10's error is 32%, which would miss. The 31 on bare oxides and graphite were 18% off, which passes (rev-vdW-DF2 was 29% off, and misses). The 20 prefactors of desorption were 1.5 decades off, mostly too high, which only just passes, but is no better than guessing one value for all. The 16 free-energy barriers to a first reaction on metals were 26% off, mostly too low, which misses (rev-vdW-DF2 was 26% off, mostly too low, and misses). The 14 free-energy barriers to a layer's decomposition on metals were 51% off, mostly too high, which misses, and is no better than guessing one value for all (rev-vdW-DF2 was 50% off, and misses). The worst was four times too high, in a perfect layer that left its fragments no free site, and 3 more layers gave no value. The 10 chances that a precursor reacts at a collision were 4.2 decades off, too high in 8, which misses, and is no better than guessing one value for all (rev-vdW-DF2 was 4.0 decades off, too high in 8, and misses). About half of those references are our estimates from the dose that saturates a face, whereas the calculation is for its best site. The 12 chances that H₂ or CH₄ reacts at a collision with a metal were 1.6 decades off, too high in 12, which passes (rev-vdW-DF2 was 1.0 decades off, too high in 10, and passes). The 43 full layers' densities were 27% off, which misses. On metals the outcome was right for 42 of 43 molecules that react on heating, and 18 of 27 that leave whole, which misses. Another 5 of its slowest cases hadn't ended. No rate was checked for a precursor of Mo, Ru or Hf, on a native oxide, or for any precursor on a layer.", "In r²SCAN+rVV10, 39 bound states moved by 0.02 eV on average (1% of the binding), and by 0.2 eV at most. The tops of 34 fastest reactions moved by 0.11 eV (11% of the barrier): four were lower by 0.1 to 0.5 eV, and three were higher, the worst by 0.8 and 1.2 eV. Once a slower reaction's top fell by 0.5 eV, which made it the fastest. Both searches share their potentials and their rules for sites, so they can miss the same path.", "Outside the rates, energies are electronic ones, extrapolated to no smearing, with no zero-point, thermal or entropy terms and no spin–orbit coupling. They hold for this slab and coverage, and the slab's size wasn't varied for this case.", "The face is one ideal slab, without steps, defects or impurities other than any that its description names, and it carries one such molecule in each cell.", "These are calculated steps on ideal slabs, and no forecast of whether or where a film grows, even where the methods agree. A rule that we built on such steps called 22 of 50 published cases of selective deposition rightly (44%), where always saying “no selectivity” gets 25."], "doubts": ["Some of these results are doubtful; see the notes after them."], "binding": {"value": {"quantity": "adsorption energy, which is negative where it binds. With its sign turned it's the barrier to desorption, if none lies in the way of adsorption", "eV": {"r²SCAN+rVV10": -0.82, "HSE06-D3(BJ)": -0.8, "optB88-vdW": -0.99, "rev-vdW-DF2": -0.72, "ωB97M-V": -0.91}, "agreement": "The slab's 5 methods with dispersion agree on the sign, and span 0.27 eV, or 33% of r²SCAN+rVV10's value."}, "relaxed_poses_above_the_lowest_in_r²SCAN+rVV10_eV": "0.00, 0.00, 0.01, 0.05, 0.07, 0.08, 0.08. These are the relaxations' own energies, before any search for a lower magnetic state.", "held_by": "no bond or hydrogen bond, going by distances", "shortest_distances_Å": {"its O to the face's H": 2.36}, "states": {"the surface alone": {"bonded_neighbours_Å": {"H117": "N116 1.01", "H121": "N119 1.01"}, "bader_charges_e": {"H117": 0.36, "H121": 0.34}, "gap_eV": {"r²SCAN+rVV10": 2.89, "HSE06-D3(BJ)": 3.47}, "band_edges_from_the_vacuum_eV": {"r²SCAN+rVV10": {"highest_filled": -5.23, "lowest_empty": -2.34}, "HSE06-D3(BJ)": {"highest_filled": -5.87, "lowest_empty": -2.4}}, "dipole_e_Å": -0.85}, "the free molecule": {"bonded_neighbours_Å": {"Si145": "O167 1.63, O162 1.63, O157 1.64, C148 1.85", "O157": "C156 1.42, Si145 1.64", "O167": "C166 1.42, Si145 1.63"}, "bader_charges_e": {"Si145": 3.23, "O157": -1.42, "O167": -1.42}, "homo_lumo_gap_eV": {"r²SCAN+rVV10": 6.5, "HSE06-D3(BJ)": 6.95}}, "the bound molecule": {"bonded_neighbours_Å": {"H117": "N116 1.01", "H121": "N119 1.01", "Si145": "O162 1.63, O157 1.64, O167 1.64, C148 1.85", "O157": "C156 1.43, Si145 1.64", "O167": "C166 1.42, Si145 1.64"}, "bader_charges_e": {"H117": 0.37, "H121": 0.37, "Si145": 3.22, "O157": -1.41, "O167": -1.41, "sum over the atoms from the gas": -0.02}, "gap_eV": {"r²SCAN+rVV10": 2.82, "HSE06-D3(BJ)": 3.4}, "dipole_e_Å": -0.76}}, "vibrations": {"method": "r²SCAN+rVV10, harmonic, with imaginary wavenumbers written as negative", "moving_atoms": "C6H16O3Si", "zero_point_energy_less_the_reactants_eV": 0.02, "wavenumbers_per_cm": [3099, 3090, 3082, 3081, 3080, 3054, 3050, 3049, 3047, 3028, 3008, 3004, 2995, 2991, 2983, 2981, 1504, 1500, 1498, 1493, 1493, 1491, 1489, 1487, 1479, 1475, 1473, 1471, 1436, 1389, 1357, 1329, 1229, 1220, 1210, 1204, 1200, 1181, 1178, 1176, 1107, 1087, 1073, 1070, 1043, 1000, 899, 851, 837, 792, 786, 682, 660, 460, 397, 336, 302, 280, 264, 252, 196, 189, 175, 157, 129, 115, 100, 93, 79, 68, 65, 58, 52, 47, 39, 25, 18, -15]}, "positions_Å": "N116 1.64 3.15 16.94; H117 2.06 2.46 17.54; N119 1.89 6.32 16.93; H121 2.54 5.73 17.43; Si145 3.40 3.79 20.61; C146 7.59 4.24 20.77; C147 6.16 4.17 20.23; C148 5.10 3.98 21.33; H149 8.30 4.37 19.96; H150 7.70 5.08 21.47; H151 7.85 3.32 21.31; H152 5.95 5.07 19.66; H153 6.10 3.35 19.51; H154 5.33 3.09 21.93; H155 5.12 4.82 22.03; C156 3.58 1.19 20.04; O157 3.30 2.52 19.58; H158 4.66 0.99 19.98; H159 3.06 0.50 19.38; H160 3.24 1.04 21.07; C161 0.95 3.45 21.60; O162 2.35 3.63 21.85; H163 0.44 3.47 22.56; H164 0.56 4.26 20.97; H165 0.76 2.50 21.11; C166 2.97 6.37 20.17; O167 2.97 5.05 19.65; H168 3.99 6.75 20.29; H169 2.43 7.01 19.47; H170 2.46 6.42 21.15"}, "reactions": [{"sort": "exchange of its OMe with the face's N–H", "equation": "N–H* + Si(nPr)(OMe)₃ → N–Si(nPr)(OMe)₂* + MeOH", "outcome": "DFT joined no sound path from the reactants to the product. A proposed top converged to a saddle, which wasn't followed down, and is given as an approximate top. The products, and any doubts or notes on a saddle, are those of another path, which began past a higher top. The product has a lower form, which a learned potential found and DFT relaxed, and the way to it wasn't calculated.", "doubts": ["Some of these results are doubtful; see the notes after them."], "values": [{"quantity": "barrier, from the bound molecule to the approximate top", "eV": {"r²SCAN+rVV10": 2.04, "HSE06-D3(BJ)": 2.1, "optB88-vdW": 2.07, "rev-vdW-DF2": 2.01, "ωB97M-V": 2.13}, "agreement": "The slab's 5 methods with dispersion span 0.12 eV, or 6% of r²SCAN+rVV10's value."}, {"quantity": "energy of the approximate top, from the reactants apart", "eV": {"r²SCAN+rVV10": 1.21, "HSE06-D3(BJ)": 1.29, "optB88-vdW": 1.07, "rev-vdW-DF2": 1.29, "ωB97M-V": 1.22}, "agreement": "The slab's 5 methods with dispersion agree on the sign, and span 0.22 eV, or 18% of r²SCAN+rVV10's value."}, {"quantity": "reaction energy with all the products on the surface, from the reactants apart", "eV": {"r²SCAN+rVV10": 0.24, "HSE06-D3(BJ)": 0.23, "optB88-vdW": 0.15, "rev-vdW-DF2": 0.4, "ωB97M-V": 0.16}, "agreement": "The slab's 5 methods with dispersion agree on the sign, and span 0.25 eV, or 104% of r²SCAN+rVV10's value."}, {"quantity": "reaction energy with the by-product in the gas, from the reactants apart", "eV": {"r²SCAN+rVV10": 0.71, "HSE06-D3(BJ)": 0.6, "optB88-vdW": 0.63, "rev-vdW-DF2": 0.78, "ωB97M-V": 0.61}, "agreement": "The slab's 5 methods with dispersion agree on the sign, and span 0.18 eV, or 25% of r²SCAN+rVV10's value."}, {"quantity": "the same, with the product in its settled form", "eV": {"r²SCAN+rVV10": 0.5, "HSE06-D3(BJ)": 0.37, "optB88-vdW": 0.39, "rev-vdW-DF2": 0.55, "ωB97M-V": 0.38}, "agreement": "The slab's 5 methods with dispersion agree on the sign, and span 0.18 eV, or 36% of r²SCAN+rVV10's value."}, {"quantity": "desorption energy of the by-product, which includes the surface's relaxation afterwards, with no barrier searched for", "eV": {"r²SCAN+rVV10": 0.47, "HSE06-D3(BJ)": 0.37, "optB88-vdW": 0.48, "rev-vdW-DF2": 0.37, "ωB97M-V": 0.45}, "agreement": "The slab's 5 methods with dispersion agree on the sign, and span 0.11 eV, or 23% of r²SCAN+rVV10's value."}], "states": [{"state": "the approximate top", "lengths_Å": {"H117–O157": 1.99, "Si145–N126": 2.38, "N116–H117": 1.02, "Si145–O157": 1.68, "H127–N116": 1.05, "N126–H127": 2.95}, "bonded_neighbours_Å": {"N116": "H117 1.02, H118 1.05, H127 1.05, Al88 1.92", "H117": "N116 1.02", "N126": "H128 1.02, Al91 1.85", "H127": "N116 1.05", "Si145": "O157 1.68, O167 1.68, O162 1.71, C148 1.87", "O157": "C156 1.42, Si145 1.68"}, "bader_charges_e": {"N116": -1.45, "H117": 0.44, "N126": -1.75, "H127": 0.46, "Si145": 3.17, "O157": -1.41}, "gap_eV": {"r²SCAN+rVV10": 1.63, "HSE06-D3(BJ)": 2.14}, "dipole_e_Å": -1.13}, {"state": "the path's end", "is": "a minimum", "energy_eV": 0.24, "lengths_Å": {"H117–O157": 0.99, "Si145–N126": 1.71, "N116–H117": 1.85, "Si145–O157": 3.59, "H127–N116": 1.01, "N126–H127": 2.7}, "bonded_neighbours_Å": {"N116": "H127 1.01, H118 1.02, Al88 1.87", "H117": "O157 0.99", "N126": "H128 1.04, Si145 1.71, Al91 1.89", "H127": "N116 1.01", "Si145": "O167 1.65, O162 1.65, N126 1.71, C148 1.88", "O157": "H117 0.99, C156 1.41"}, "bader_charges_e": {"N116": -1.5, "H117": 0.59, "N126": -2.01, "H127": 0.34, "Si145": 3.19, "O157": -1.18}, "gap_eV": {"r²SCAN+rVV10": 2.76, "HSE06-D3(BJ)": 3.33}, "dipole_e_Å": -0.94}, {"state": "the surface after the step", "is": "a minimum", "lengths_Å": {"Si145–N126": 1.71, "H127–N116": 1.01, "N126–H127": 2.32}, "bonded_neighbours_Å": {"N116": "H127 1.01, H118 1.01, Al88 1.84", "N126": "H128 1.05, Si145 1.71, Al91 1.90", "H127": "N116 1.01", "Si145": "O162 1.65, O167 1.66, N126 1.71, C148 1.88"}, "bader_charges_e": {"N116": -1.49, "N126": -2.03, "H127": 0.35, "Si145": 3.18}, "gap_eV": {"r²SCAN+rVV10": 2.72, "HSE06-D3(BJ)": 3.3}, "band_edges_from_the_vacuum_eV": {"r²SCAN+rVV10": {"highest_filled": -5.0, "lowest_empty": -2.28}, "HSE06-D3(BJ)": {"highest_filled": -5.65, "lowest_empty": -2.35}}, "dipole_e_Å": -0.82}, {"state": "the settled product", "bonded_neighbours_Å": {"N116": "H127 1.01, H118 1.01, Al88 1.85", "N126": "H128 1.03, Si145 1.72, Al91 1.91", "H127": "N116 1.01", "Si145": "O162 1.64, O167 1.65, N126 1.72, C148 1.88"}, "bader_charges_e": {"N116": -1.52, "N126": -2.0, "H127": 0.35, "Si145": 3.18}, "gap_eV": {"r²SCAN+rVV10": 2.78, "HSE06-D3(BJ)": 3.36}, "dipole_e_Å": -0.9}], "vibrations_at_its_top": {"method": "r²SCAN+rVV10, harmonic, with imaginary wavenumbers written as negative", "moving_atoms": "C6H21N2O3Si", "zero_point_energy_less_the_reactants_eV": 0.07, "wavenumbers_per_cm": [3497, 3471, 3123, 3099, 3095, 3081, 3079, 3065, 3043, 3037, 3033, 3020, 3013, 3007, 3005, 2996, 2978, 2976, 2940, 2919, 2886, 1706, 1643, 1514, 1501, 1497, 1490, 1488, 1487, 1483, 1477, 1476, 1471, 1464, 1455, 1447, 1382, 1369, 1346, 1328, 1324, 1235, 1217, 1203, 1192, 1190, 1181, 1175, 1174, 1103, 1085, 1075, 1065, 1040, 1025, 1007, 999, 966, 902, 808, 789, 781, 744, 708, 635, 624, 621, 575, 563, 507, 480, 460, 393, 354, 333, 309, 307, 288, 285, 278, 262, 245, 234, 219, 203, 170, 163, 150, 145, 131, 120, 107, 86, 82, 68, 54, 45, 20, -69]}, "positions_Å": {"the approximate top": "Al88 1.80 3.11 14.95; Al91 4.52 4.63 15.24; N116 1.62 3.20 16.86; H117 2.36 2.91 17.49; H118 0.73 2.70 17.08; N126 4.49 4.45 17.08; H127 1.54 4.23 17.06; H128 3.50 4.63 17.22; Si145 4.47 4.57 19.46; C146 8.38 3.15 20.33; C147 7.24 4.12 20.05; C148 5.92 3.42 19.75; H149 9.32 3.66 20.53; H150 8.15 2.52 21.20; H151 8.54 2.48 19.48; H152 7.11 4.78 20.92; H153 7.52 4.76 19.21; H154 6.04 2.69 18.95; H155 5.62 2.85 20.64; C156 2.10 3.33 20.12; O157 3.01 3.80 19.15; H158 1.60 2.44 19.71; H159 1.34 4.08 20.34; H160 2.60 3.05 21.05; C161 3.26 5.70 21.65; O162 4.23 4.83 21.14; H163 2.55 5.15 22.28; H164 3.72 6.48 22.27; H165 2.68 6.21 20.87; C166 5.25 7.17 19.90; O167 4.68 6.18 19.05; H168 6.12 7.60 19.39; H169 4.52 7.97 20.09; H170 5.57 6.75 20.86", "the surface after the step": "Al88 1.79 3.09 15.08; Al91 4.47 4.65 15.18; N116 1.93 2.99 16.91; H118 1.18 2.93 17.58; N126 4.58 4.78 17.07; H127 2.71 3.45 17.34; H128 5.41 5.42 17.06; Si145 4.43 4.65 18.77; C146 1.48 5.33 21.74; C147 2.75 4.79 21.09; C148 2.80 5.10 19.59; H149 1.44 5.10 22.81; H150 1.41 6.41 21.63; H151 0.59 4.89 21.28; H152 3.63 5.23 21.59; H153 2.81 3.71 21.25; H154 1.95 4.62 19.10; H155 2.65 6.18 19.45; C161 6.81 5.37 19.93; O162 5.47 5.64 19.58; H163 7.19 4.46 19.46; H164 7.45 6.20 19.63; H165 6.89 5.26 21.02; C166 5.14 2.51 20.39; O167 4.82 3.09 19.14; H168 4.33 1.84 20.71; H169 6.05 1.92 20.28; H170 5.30 3.26 21.16"}, "notes_on_the_results": {"doubts": ["Its saddle is DFT's version of a proposed path's top, and wasn't joined to the reactants and the product, so a higher one may lie on the way.", "The path's start lies 0.55 eV above the reactants apart. No path up to it was converged, so a higher saddle may lie there."]}}], "rates": {"about": "Rates are by transition-state theory, from each named method's energies on r²SCAN+rVV10's structures, with a value for each temperature. The spread is the range of the methods' logarithms. rev-vdW-DF2 and optB88-vdW are close kin, so their agreement shows little. Gases are ideal, with their translation, rigid rotation, symmetry number and spin. Calculated vibrations are r²SCAN+rVV10's harmonic ones, of the whole molecule and of the surface's light atoms that it engages. A small imaginary one counts as real, and any under 50 cm⁻¹ is raised to that. Every site is taken to cover 0.2 nm², to match the calculated one, to ignore its neighbours and to trap each molecule that strikes it while it's empty. Desorption follows from that by detailed balance. “At once” marks a constant over kT/h, about 10¹³ s⁻¹, where this theory fails and no spread is given. A reaction's rate is how fast an unreacted site is converted for good, if that were its only reaction. A product can fall back until its by-product leaves, or until a further step uses it up, which is assumed to take a second. Only the time that a site spends unreacted is counted, so a rate can exceed that step's. The rate includes the wait for a molecule, so it can't exceed the collisions, and methods that all reach that limit may still differ on the barrier. Tunnelling, other conformers and a weakly bound molecule's free gliding are left out, so the spread isn't the whole error. These are single steps on an ideal face, and not rates of growth.", "celsius": [150, 250, 350, 450], "gas_pressure_Pa": 10, "log10_collisions_with_a_site_per_second": [4.3, 4.3, 4.2, 4.2], "the_whole_molecule": {"vibrations": "calculated", "entropy_of_adsorption_J_per_mol_K_at_250_C_and_1_bar": -195, "desorption": {"log10_prefactor_per_second_at_250_C": 18.2, "arrhenius_activation_energy_eV_at_250_C": {"r²SCAN+rVV10": 0.72, "rev-vdW-DF2": 0.62, "optB88-vdW": 0.89, "HSE06-D3(BJ)": 0.7, "ωB97M-V": 0.81}, "log10_rate_constant_per_second": {"r²SCAN+rVV10": [9.6, 11.3, 12.4, 13.1], "rev-vdW-DF2": [10.8, 12.2, "at once", "at once"], "optB88-vdW": [7.6, 9.6, 11.0, 11.9], "HSE06-D3(BJ)": [9.8, 11.5, 12.5, "at once"], "ωB97M-V": [8.6, 10.4, 11.7, 12.5], "spread": [3.2, 2.6, null, null]}}, "log10_share_of_sites_taken_if_it_did_not_react": {"r²SCAN+rVV10": [-5.3, -7.0, -8.2, -9.0], "rev-vdW-DF2": [-6.5, -8.0, -9.0, -9.6], "optB88-vdW": [-3.3, -5.4, -6.8, -7.8], "HSE06-D3(BJ)": [-5.5, -7.2, -8.3, -9.1], "ωB97M-V": [-4.3, -6.2, -7.5, -8.4], "spread": [3.2, 2.6, 2.2, 1.8]}}, "reactions": [{"equation": "N–H* + Si(nPr)(OMe)₃ → N–Si(nPr)(OMe)₂* + MeOH", "note": "An approximate top stands in for its transition state, so its rate is rough.", "vibrations": "calculated", "over_its_transition_state_from_the_bound_molecule": {"log10_prefactor_per_second_at_250_C": 9.0, "arrhenius_activation_energy_eV_at_250_C": {"r²SCAN+rVV10": 2.01, "rev-vdW-DF2": 1.99, "optB88-vdW": 2.04, "HSE06-D3(BJ)": 2.07, "ωB97M-V": 2.1}, "log10_rate_constant_per_second": {"r²SCAN+rVV10": [-15.0, -10.4, -7.3, -5.1], "rev-vdW-DF2": [-14.8, -10.2, -7.2, -4.9], "optB88-vdW": [-15.4, -10.7, -7.6, -5.3], "HSE06-D3(BJ)": [-15.8, -11.0, -7.8, -5.5], "ωB97M-V": [-16.1, -11.3, -8.1, -5.7], "spread": [1.3, 1.1, 0.9, 0.8]}}, "log10_reverse_rate_constant_per_second": {"r²SCAN+rVV10": [-0.2, 2.0, 3.4, 4.5], "rev-vdW-DF2": [0.8, 2.8, 4.1, 5.1], "optB88-vdW": [0.4, 2.5, 3.9, 4.9], "HSE06-D3(BJ)": [-1.3, 1.1, 2.7, 3.8], "ωB97M-V": [-1.2, 1.1, 2.7, 3.9], "spread": [2.1, 1.7, 1.4, 1.3]}, "desorption_of_its_by_product": {"log10_rate_constant_per_second": {"r²SCAN+rVV10": [12.8, "at once", "at once", "at once"], "rev-vdW-DF2": ["at once", "at once", "at once", "at once"], "optB88-vdW": [12.6, "at once", "at once", "at once"], "HSE06-D3(BJ)": ["at once", "at once", "at once", "at once"], "ωB97M-V": ["at once", "at once", "at once", "at once"]}}, "log10_chance_that_a_colliding_molecule_reacts_before_it_leaves": {"r²SCAN+rVV10": [-24.6, -21.7, -19.7, -18.2], "rev-vdW-DF2": [-25.5, -22.5, -20.3, -18.8], "optB88-vdW": [-22.9, -20.3, -18.6, -17.2], "HSE06-D3(BJ)": [-25.6, -22.5, -20.4, -18.8], "ωB97M-V": [-24.7, -21.8, -19.7, -18.3], "spread": [2.7, 2.2, 1.8, 1.6]}, "log10_rate_per_site_per_second": {"r²SCAN+rVV10": [-20.3, -17.4, -15.5, -14.0], "rev-vdW-DF2": [-21.2, -18.2, -16.1, -14.6], "optB88-vdW": [-18.6, -16.1, -14.3, -13.1], "HSE06-D3(BJ)": [-21.3, -18.2, -16.1, -14.6], "ωB97M-V": [-20.4, -17.5, -15.5, -14.1], "spread": [2.7, 2.1, 1.8, 1.5]}}]}, "notes_on_the_results": {"doubts": ["The slab is undoped, so the field of the crystal's spontaneous polarisation isn't screened by carriers. Its lowest empty level lies at its back, which narrows its gap and can take an adsorbate's electron."]}, "run_times": ["placing of the adsorbate's starts, by geometry alone: 6 s on 4 vCPUs (AMD EPYC).", "relaxations with a learned potential, and not DFT, 2 runs (170 atoms): 2 to 70 s each on one shared H100.", "anneals by molecular dynamics, and relaxations with a learned potential, and not DFT, 2 runs (164 to 170 atoms): 45 to 52 s each on one shared H100.", "search for poses with the learned potential PET-MAD-S 1.6.0 and D3 (170 atoms): 2,277 s on 16 vCPUs (Intel Xeon).", "r²SCAN+rVV10 relaxation, with the learned potential PET-MAD choosing the steps, 13 runs (144 to 170 atoms): 33 to 191 s each on 16 vCPUs (AMD EPYC, Intel Xeon).", "r²SCAN+rVV10 single point, with a search for lower electronic states, 11 runs (144 to 170 atoms): 42 to 150 s each on 16 vCPUs (AMD EPYC, Intel Xeon).", "r²SCAN+rVV10 relaxation of a molecule in the DFT code, with the learned potential PET-MAD choosing the steps, 2 runs (6 to 26 atoms): 16 to 47 s each on 8 vCPUs (AMD EPYC).", "r²SCAN+rVV10 single point of a molecule in the DFT code, with a search for lower electronic states, 2 runs (6 to 26 atoms): 17 to 46 s each on 8 vCPUs (AMD EPYC).", "search for the step's paths with the learned potential PET-MAD and D3(BJ) (170 atoms): 10,763 s on 16 vCPUs (Intel Xeon).", "first guesses at the step's saddles with the learned potential PET-MAD and D3(BJ) (170 atoms): 629 s on 16 vCPUs (AMD EPYC).", "searches for saddles and their ends with a learned potential, and not DFT, 3 runs (170 atoms): 42 to 489 s each on one shared H100.", "turning groups about their bonds, with no energies: 3 s on 4 vCPUs (Intel Xeon).", "checks of the proposed structures with the learned potential PET-MAD and D3(BJ) (170 atoms): 1,122 s on 8 vCPUs (AMD EPYC).", "r²SCAN+rVV10 search for saddles and their ends in the DFT code, with the learned potential PET-MAD choosing the steps (170 atoms): 933 s on 32 vCPUs (AMD EPYC).", "rev-vdW-DF2 single point, with a search for lower electronic states, 4 runs (144 to 170 atoms): 40 to 62 s each on 16 vCPUs (AMD EPYC, Intel Xeon).", "optB88-vdW single point, with a search for lower electronic states, 4 runs (144 to 170 atoms): 51 to 166 s each on 16 vCPUs (AMD EPYC, Intel Xeon).", "HSE06-D3(BJ) single point, with a search for lower electronic states, 3 runs (164 to 170 atoms): 215 to 530 s each on 16 vCPUs (AMD EPYC, Intel Xeon).", "ωB97M-V single point, with a search for lower electronic states, 3 runs (164 to 170 atoms): 400 to 787 s each on 16 vCPUs (AMD EPYC, Intel Xeon).", "rev-vdW-DF2 single point of a molecule in the DFT code, with a search for lower electronic states, 2 runs (6 to 26 atoms): 16 to 29 s each on 8 vCPUs (AMD EPYC).", "optB88-vdW single point of a molecule in the DFT code, with a search for lower electronic states, 2 runs (6 to 26 atoms): 15 to 28 s each on 8 vCPUs (AMD EPYC).", "HSE06-D3(BJ) single point of a molecule in the DFT code, with a search for lower electronic states (26 atoms): 13 s on one H200.", "ωB97M-V single point of a molecule in the DFT code, with a search for lower electronic states (26 atoms): 20 s on one H200.", "HSE06-D3(BJ) single point of a molecule in the DFT code, with a search for lower electronic states (6 atoms): 17 s on 8 vCPUs (AMD EPYC).", "ωB97M-V single point of a molecule in the DFT code, with a search for lower electronic states (6 atoms): 39 s on 8 vCPUs (AMD EPYC).", "HSE06-D3(BJ) single point, with a search for lower electronic states (144 atoms): 11 s on one H200.", "ωB97M-V single point, with a search for lower electronic states (144 atoms): 26 s on one H200.", "rev-vdW-DF2 single points on 4 structures in the DFT code, with a search for lower electronic states (170 atoms): 617 s on 16 vCPUs (Intel Xeon).", "optB88-vdW single points on 4 structures in the DFT code, with a search for lower electronic states (170 atoms): 395 s on 16 vCPUs (Intel Xeon).", "HSE06-D3(BJ) single points on 4 structures in the DFT code, with a search for lower electronic states (170 atoms): 895 s on 16 vCPUs (Intel Xeon).", "ωB97M-V single points on 4 structures in the DFT code, with a search for lower electronic states (170 atoms): 3,147 s on 16 vCPUs (Intel Xeon).", "r²SCAN+rVV10 force constants by finite differences in the DFT code, 26 runs (144 to 170 atoms): 286 to 1,347 s each on 16 vCPUs (AMD EPYC, Intel Xeon).", "r²SCAN+rVV10 force constants by finite differences in the DFT code, 2 runs (6 to 26 atoms): 421 to 1,872 s each on 8 vCPUs (AMD EPYC, Intel Xeon)."]}